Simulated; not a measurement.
{"material": "Hf0.5Zr0.5O2 with Si on 12.5% of the cation sites, stress-free", "series": ["Hf0.5Zr0.5O2 with n Si on cation sites, in a cell of 32 formula units, stress-free: the number n changes", "Fluorite oxides with 4 Si on cation sites, in a cell of 32 formula units, stress-free: the host changes", "Hf0.5Zr0.5O2 with 4 X on cation sites, in a cell of 32 formula units, stress-free: the element X changes"], "method": "Plane-wave PAW DFT in our DFT code, with static nuclei, in a neutral periodic cell of 32 formula units, Hf14Zr14Si4O64. Structures were searched with the learned potential PET-MAD, which also proposed the steps, and relaxed on r²SCAN+rVV10's forces at the k-point (¼, ¼, ¼). Values in r²SCAN, PBEsol and LDA are each relaxed again in that functional, on its own lattice, and HSE06's are single points on the r²SCAN+rVV10 structures. Energies, gaps and charges are taken on four k-points that include Γ, after a search for lower electronic states, which also tries spin in the main method, and in the others if the gap is narrow. A gap is between the last filled and the first empty level there, a defect's included. The smooth cutoff is centred at 570 eV, or 510 eV in HSE06. The cell's edges are free and its angles held, but for the monoclinic phase's own. The polar phase's long axis is a, its polar and spacer layers alternate along b, and its polar axis is c. Space groups are those of the pure oxides. Each phase was tested for a plateau by relaxing its atoms further, towards 0.001 eV/Å, and then its cell if they moved, and any fall of over 0.5 meV per formula unit was kept. The cations are in one fixed quasi-random arrangement. Coordinations are Hoppe's effective ones, with their weighted bond lengths. The search for the tetragonal phase leans against forms in which Hf and Zr lose their eighth bond, and of two searches for a sevenfold phase, one that keeps it whole is preferred to one that half collapses. Two cells' levels are lined up by the mean electrostatic potential at their O atoms. There is no vibrational, surface or interface energy.", "known_errors": ["The checks against measurements give mean differences, for r²SCAN+rVV10 unless another method is named. Our marks were set beforehand. A value's is in brackets, and changes between compositions or stresses have to be within 50% of their size, with 80% going the right way.", "The polar phase's lattice constants, against measured ones of HfO2 with Ce, Y or Zr and of ZrO2: 0.6% off on 16 values (mark 1%). This met our marks.", "The HSE06 gap, against a film of Hf0.5Zr0.5O2: 6% too high on 1 value (mark 10%). This met our marks.", "The tetragonal phase's energy over the monoclinic's at 0 K, against the heats of that change in hot HfO2 and ZrO2: 28% too high on 2 values (mark 30%); the change is 98% off. This missed our marks.", "Whether the dopants with which one lab found a high remanent polarisation (Y, La, Sr, Ba, Nd, Sm and Er) favour polar over monoclinic HfO2, at 6.25%, more than those with a low one (Al, Ga, In, Mg, Co and Ni): 42 of 42 pairs go the right way. This met our marks. The order within either group wasn't tested.", "Which way HfO2's phases move with more Y, Sr, Ba, Mg or Ce, against experiment: 5 of 6 go the right way. This met our marks. The wrong one is Mg's.", "Other dopants weren't checked, nor the effects of vacancies or strain.", "VASP's r²SCAN+rVV10 differs by 6% on 23 energies (of 36 meV per formula unit on average).", "In undoped crystals, on 33 energies (of 47 meV per formula unit on average), the differences from the RPA are 6% for r²SCAN+rVV10, 33% for r²SCAN, 13% for PBEsol, 35% for LDA and 50% for HSE06.", "A doped cell's stress-free phases are searched twice, the second time harder. So a lower form may remain.", "Another quasi-random arrangement of the dopants changed 84 energies between phases by 24% on average, and 28 meV per formula unit at most."], "doubts": ["Some of these results are doubtful; see the notes after them."], "energy_over_the_antipolar_phase_meV_per_formula_unit": {"tetragonal (P4₂/nmc)": {"r²SCAN+rVV10": -133.2, "r²SCAN": -135.9, "PBEsol": -121.5, "LDA": -126.1, "HSE06": -139.5, "methods_agree_on_the_sign": "yes"}, "non-polar orthorhombic (Pbcn)": {"r²SCAN+rVV10": -68.2, "r²SCAN": -73.9, "PBEsol": -71.0, "HSE06": -75.5, "methods_agree_on_the_sign": "yes among these, but there is no value in LDA"}}, "lowest_of_these": {"r²SCAN+rVV10": "tetragonal", "r²SCAN": "tetragonal", "PBEsol": "tetragonal", "LDA": "tetragonal", "HSE06": "tetragonal", "note": "In r²SCAN+rVV10 a cell that isn't counted as its phase lies lower still: the monoclinic start's end."}, "r²SCAN+rVV10_over_the_polar_phase_in_two_other_quasi_random_arrangements_searched_once_meV_per_formula_unit": ["no polar phase was found", {"antipolar": 49.2, "tetragonal": -44.0}], "phases": {"polar orthorhombic (Pca2₁)": {"search": "PET-MAD relaxed 27 starts, of which 0 kept this phase, and r²SCAN+rVV10 refined 2.", "not_found": "In r²SCAN+rVV10 it relaxed to a structure nearer to the tetragonal phase. It ended 0.35 Å rms from the pure tetragonal phase, with 2 atoms over 0.7 Å from its sites, and 17% of the way to the monoclinic phase. That end lies at -98.3 meV per formula unit from the antipolar phase."}, "monoclinic (P2₁/c)": {"search": "PET-MAD relaxed 67 starts, of which 65 kept this phase, and r²SCAN+rVV10 refined 4.", "not_found": "In r²SCAN+rVV10 it relaxed to a structure nearer to the tetragonal phase. It ended 0.39 Å rms from the pure tetragonal phase, with 4 atoms over 0.7 Å from its sites, and 26% of the way to the monoclinic phase. That end lies at -143.1 meV per formula unit from the antipolar phase."}, "antipolar orthorhombic (Pbca)": {"search": "PET-MAD relaxed 59 starts, of which 51 kept this phase, and r²SCAN+rVV10 refined 4.", "r²SCAN+rVV10": {"a_b_c_A": [5.2, 5.01, 5.055], "volume_per_cation_site_A3": 32.92, "by_element": {"Si": {"coordination": 4.4, "bond_A": 1.708, "bader_charge_e": 3.29}, "Hf": {"coordination": 6.6, "bond_A": 2.127, "bader_charge_e": 2.73}, "Zr": {"coordination": 6.5, "bond_A": 2.134, "bader_charge_e": 2.68}, "O": {"coordination": 2.8, "bond_A": 2.023, "bader_charge_e": -1.39}}}, "r²SCAN": {"a_b_c_A": [5.215, 5.026, 5.068]}, "PBEsol": {"a_b_c_A": [5.194, 5.004, 5.05]}, "LDA": {"a_b_c_A": [5.148, 4.963, 5.008]}, "gap_eV": {"r²SCAN+rVV10": 4.05, "r²SCAN": 4.07, "PBEsol": 3.53, "LDA": 3.5, "HSE06": 5.19}}, "tetragonal (P4₂/nmc)": {"search": "PET-MAD relaxed 67 starts, of which 67 kept this phase, and r²SCAN+rVV10 refined 3.", "r²SCAN+rVV10": {"a_b_c_A": [5.228, 5.003, 5.053], "volume_per_cation_site_A3": 33.05, "by_element": {"Si": {"coordination": 4.2, "bond_A": 1.68, "bader_charge_e": 3.31}, "Hf": {"coordination": 6.5, "bond_A": 2.126, "bader_charge_e": 2.74}, "Zr": {"coordination": 6.2, "bond_A": 2.127, "bader_charge_e": 2.7}, "O": {"coordination": 2.7, "bond_A": 2.014, "bader_charge_e": -1.4}}, "rms_shift_from_the_pure_phase_A": 0.35, "share_of_Hf_and_Zr_with_eight_bonds_of_those_that_vacancies_allow": 0.54}, "r²SCAN": {"a_b_c_A": [5.264, 5.018, 5.057]}, "PBEsol": {"a_b_c_A": [5.215, 4.999, 5.051]}, "LDA": {"a_b_c_A": [5.147, 4.959, 5.019]}, "gap_eV": {"r²SCAN+rVV10": 4.47, "r²SCAN": 4.48, "PBEsol": 3.97, "LDA": 3.96, "HSE06": 5.63}}, "non-polar orthorhombic (Pbcn)": {"search": "PET-MAD relaxed 51 starts, of which 49 kept this phase, and r²SCAN+rVV10 refined 4.", "r²SCAN+rVV10": {"a_b_c_A": [5.325, 4.913, 5.068], "volume_per_cation_site_A3": 33.15, "by_element": {"Si": {"coordination": 5.5, "bond_A": 1.792, "bader_charge_e": 3.32}, "Hf": {"coordination": 5.8, "bond_A": 2.085, "bader_charge_e": 2.72}, "Zr": {"coordination": 6.4, "bond_A": 2.134, "bader_charge_e": 2.69}, "O": {"coordination": 2.8, "bond_A": 2.037, "bader_charge_e": -1.39}}}, "r²SCAN": {"a_b_c_A": [5.388, 4.92, 5.082]}, "PBEsol": {"a_b_c_A": [5.314, 4.911, 5.065]}, "gap_eV": {"r²SCAN+rVV10": 4.59, "r²SCAN": 4.61, "PBEsol": 4.07, "HSE06": 5.75}}}, "r²SCAN+rVV10_structure_of_the_polar_start's_end": {"cell_A": [[10.478, 0.0, 0.0], [0.0, 9.948, 0.0], [0.0, 0.0, 10.079]], "fractional_positions": {"Si": "0.0047 0.9863 0.0070; 0.2401 0.5207 0.2806; 0.5284 0.5080 0.5414; 0.4676 0.7439 0.7648", "Hf": "0.0163 0.0099 0.5018; 0.0090 0.2292 0.7676; 0.9915 0.4951 0.5062; 0.9903 0.7556 0.2674; 0.2468 0.2804 0.5211; 0.2347 0.7576 0.5088; 0.4974 0.2811 0.3028; 0.4829 0.2652 0.7891; 0.5166 0.5298 0.0086; 0.4891 0.7352 0.2888; 0.7342 0.9794 0.7835; 0.7488 0.2328 0.9937; 0.7587 0.2249 0.5109; 0.7688 0.7463 0.0209", "Zr": "0.9903 0.2308 0.2390; 0.9896 0.4832 0.0085; 0.0132 0.7511 0.7682; 0.2665 0.0268 0.2774; 0.2638 0.0008 0.7768; 0.2591 0.2725 0.0512; 0.2405 0.4979 0.7805; 0.2505 0.7513 0.0238; 0.4982 0.0043 0.0290; 0.5056 0.9833 0.5406; 0.7214 0.9862 0.2763; 0.7480 0.4870 0.2607; 0.7511 0.4948 0.7550; 0.7686 0.7495 0.5316", "O": "0.1559 0.1312 0.1509; 0.1076 0.1575 0.3957; 0.1661 0.1304 0.6497; 0.0834 0.0775 0.8941; 0.0927 0.3709 0.1363; 0.1682 0.4296 0.3971; 0.0904 0.3755 0.6360; 0.1435 0.3490 0.8918; 0.1601 0.6229 0.1779; 0.0732 0.6620 0.4248; 0.1626 0.6325 0.6565; 0.1061 0.6118 0.9099; 0.0755 0.8744 0.1067; 0.1437 0.8928 0.3688; 0.1026 0.8778 0.6249; 0.1722 0.8447 0.8651; 0.4081 0.1559 0.1603; 0.3544 0.1493 0.4126; 0.4220 0.1037 0.6736; 0.3426 0.1320 0.9142; 0.3283 0.4055 0.2049; 0.4257 0.3944 0.4609; 0.3297 0.3468 0.6889; 0.3924 0.3903 0.9310; 0.4093 0.6559 0.1182; 0.3213 0.6347 0.3649; 0.4334 0.6114 0.6326; 0.3560 0.6433 0.8657; 0.3280 0.9081 0.1251; 0.3882 0.8771 0.4018; 0.3545 0.8456 0.6565; 0.4263 0.8726 0.8838; 0.6621 0.1184 0.1319; 0.5934 0.1128 0.3938; 0.6698 0.0857 0.6250; 0.5959 0.1289 0.8857; 0.5810 0.3925 0.1532; 0.6689 0.3508 0.3847; 0.5819 0.3772 0.6482; 0.6451 0.3851 0.8980; 0.6542 0.6313 0.1341; 0.5685 0.5820 0.3876; 0.6668 0.5905 0.5991; 0.5900 0.6469 0.8553; 0.5664 0.8889 0.1826; 0.6374 0.8516 0.4181; 0.5887 0.8423 0.6831; 0.6661 0.8967 0.9490; 0.9185 0.0982 0.0909; 0.8528 0.1233 0.3606; 0.9192 0.1387 0.6097; 0.8399 0.1341 0.8469; 0.8410 0.3556 0.1257; 0.9151 0.3793 0.3640; 0.8372 0.3778 0.6163; 0.8967 0.3709 0.8709; 0.9070 0.6141 0.1392; 0.8374 0.6267 0.3837; 0.9081 0.6216 0.6436; 0.8528 0.6250 0.8858; 0.8309 0.8514 0.1772; 0.8959 0.8767 0.4142; 0.8544 0.8656 0.6751; 0.9150 0.8808 0.9184"}}, "notes_on_the_results": {"doubts": ["The cell that is listed as tetragonal is so only on average. It has distorted with the cell's own period, and only 54% of the Hf and Zr that could have eight bonds keep them. An undistorted tetragonal phase would lie higher.", "In LDA, the Pbcn phase relaxed to a structure nearer to the tetragonal phase. It ended 0.34 Å rms from the pure tetragonal phase, with 1 atom over 0.7 Å from its sites, and 21% of the way to the Pbcn phase."]}, "run_times": ["one phase's search with PET-MAD, and its r²SCAN+rVV10 relaxations in our DFT code, 15 runs (96 atoms): 218 to 1,037 s each on 4 vCPUs (AMD EPYC).", "one phase's search with PET-MAD, and its r²SCAN+rVV10 relaxations in our DFT code, 5 runs (96 atoms): 288 to 682 s each on 8 vCPUs (AMD EPYC).", "tighter r²SCAN+rVV10 relaxations of the phases in our DFT code, 8 runs (96 atoms): 59 to 934 s each on 8 vCPUs (AMD EPYC, Intel Xeon).", "r²SCAN+rVV10 single points in our DFT code, with a search for lower electronic states and Bader charges (96 atoms): 630 s on 16 vCPUs (AMD EPYC).", "the phases, bands and saddle relaxed again in r²SCAN, in our DFT code, with steps from PET-MAD (96 atoms): 256 s on 8 vCPUs (AMD EPYC).", "tighter r²SCAN relaxations of the phases in our DFT code (96 atoms): 160 s on 8 vCPUs (AMD EPYC).", "r²SCAN single points in our DFT code, with a search for lower electronic states (96 atoms): 114 s on 16 vCPUs (AMD EPYC).", "the phases, bands and saddle relaxed again in PBEsol, in our DFT code, with steps from PET-MAD (96 atoms): 132 s on 8 vCPUs (AMD EPYC).", "tighter PBEsol relaxations of the phases in our DFT code (96 atoms): 126 s on 8 vCPUs (Intel Xeon).", "PBEsol single points in our DFT code, with a search for lower electronic states (96 atoms): 41 s on 16 vCPUs (AMD EPYC).", "the phases, bands and saddle relaxed again in LDA, in our DFT code, with steps from PET-MAD (96 atoms): 358 s on 8 vCPUs (AMD EPYC).", "tighter LDA relaxations of the phases in our DFT code (96 atoms): 169 s on 8 vCPUs (Intel Xeon).", "LDA single points in our DFT code, with a search for lower electronic states (96 atoms): 32 s on 16 vCPUs (AMD EPYC).", "HSE06 single points in our DFT code, with a search for lower electronic states (96 atoms): 27 s on one H200.", "r²SCAN+rVV10 single points in our DFT code, with a search for lower electronic states (96 atoms): 110 s on 8 vCPUs (AMD EPYC)."]}